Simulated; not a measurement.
{"series": "H beside Al on the In site of amorphous In₃GaZn₂O₈ in a stack of amorphous HfO₂ on amorphous In₃GaZn₂O₈, by its depth at interface 1, amorphous In₃GaZn₂O₈ under amorphous HfO₂", "what_changes": "its depth, and with it the local bonds and strain, which differ from site to site", "about": "These values are gathered from the members' own records, and the series may have further members that aren't given here. A pair of members is compared in the methods that have both. The methods disagree on it if two put it in opposite orders, each by more than any stated margin, and it's otherwise too close to tell if one is within that margin. Signs are counted likewise. A percentage is null where the mean size is within the margin. Agreement between methods doesn't show that they're right.", "quantities": [{"quantity": "the binding energy against the free atoms or radicals, in eV, with the Fermi level at mid-gap in amorphous In₃GaZn₂O₈", "methods_and_checks": ["Plane-wave PAW DFT, with waves that fade out about a cutoff of 510 eV and end at 561, the one k-point (¼, ¼, ¼) and 0.01 eV of Gaussian smearing. The meta-GGA r²SCAN and the screened hybrid HSE06 each relaxed all the atoms, at a fixed lattice. The learned potential PET-MAD proposed the forms. Each defect is in its lowest held charge, and a group such as OH is whole unless a note says otherwise. A layer's band edges are calculated apart, in the same functional on a k-mesh, and lined up by the potential at its inner atoms. They are the bulk material's, and lack a thin layer's confinement, though a monolayer's are those of the lone sheet. A crystal's have r²SCAN's shift from spin–orbit coupling, which nothing else has, and a glass's lie in the tails of its bands. Against 10 measured activation energies of H₂'s reaction with dangling bonds and of the H's loss, with zero-point terms, HSE06 was 0.35 eV off on average (16% of their size). That missed our marks, but beat predicting no change between like cases. The others' mean misses were: HISS 0.36 eV (17%), r²SCAN 0.39 eV (18%). At the Si and Ge of a channel, its barriers counted from H₂ in the gas were on average 0.33 eV too low (21%), and its energies to free an H atom 0.48 eV too high (18%). Some of the measured barriers count from H₂ dissolved in the oxide, which could move that first error by 0.1 eV (6%) either way. Those are all in Si, SiGe, SiC or SiO₂, and no other material's, passivant's or step's energy was checked. r²SCAN's anharmonic X–H stretches were on average 2.6% from 12 measured ones, some of them on free surfaces. That failed our check, as it did no better between like cases than predicting no change. Against 10 measured levels of dangling bonds at Si and SiC under SiO₂, HSE06 was 0.58 eV off on average (28% of the gap). That failed our check, as it did no better between like cases than predicting no change. On Si its +1/0 levels were on average 0.31 eV too low (28%), and its 0/−1 levels 0.13 eV too high (12%). On SiC those of a C adatom over a second-layer C, which may not be the measured centre, were 2.01 eV too high (62%). Against 46 measured levels of main-group defects in bulk crystals, placed in the middle of such stacks' channels, HSE06 gave a value for 43, and was 0.13 eV off on average (7% of the gap). That missed our marks, but beat predicting no change between like cases. Against 24 measured levels of transition metals placed likewise, HSE06 was 0.18 eV off on average (13% of the gap). That passed our check. Against 9 measured levels in insulators, which are less surely assigned, HSE06 gave a value for 7, and was 0.54 eV off on average (8% of the insulator's calculated gap), mostly too low. That missed our marks, but beat predicting no change between like cases. Against 36 measured valence offsets at insulators, HSE06 was 0.73 eV off on average (36% of their size), mostly too low. That missed our marks, but beat predicting no change between like cases. HSE06's isotropic hyperfine couplings were a median of 22% from 9 measured ones. That missed our marks, but beat predicting no change between like cases."], "members": [{"member": "at a depth of 1.5 Å (In15, which was bonded to five O)", "note": "At mid-gap HSE06 has the charge 0 when bare, and +1 with the passivant. In HSE06's charge +3 and +1 the passivant isn't bonded to Al261, as it is in the rest. A level between the two sorts moves the passivant, which may have a barrier. Bare: In HSE06 these atoms have left their sites in the clean stack, by up to 1.8 Å: in charge +2, O82 and O218. The energies and levels of such a charge include that rearrangement. Bare: In HSE06's charge +2 the stack's own anions have bonded to each other (O82–O109), which takes two holes. A level that makes such a bond may be the stack's own, and the search reaches it beside only some defects. With the passivant: In HSE06 these atoms have left their sites in the clean stack, by up to 1.6 Å: in charge +3, O82. The energies and levels of such a charge include that rearrangement. With the passivant: In charge 0 the atoms ended in different forms in HSE06 and r²SCAN, so part of their difference is one of structure. With the passivant: In HSE06's charge +3 the stack's own anions have bonded to each other (O82–O109), which takes two holes. A level that makes such a bond may be the stack's own, and the search reaches it beside only some defects.", "HSE06": 4.31, "HISS": 4.43, "r²SCAN": 3.98}, {"member": "at a depth of 3.3 Å (In5, which was bonded to five O)", "note": "At mid-gap HSE06 has the charge 0 when bare, and +1 with the passivant. Bare: In HSE06 these atoms have left their sites in the clean stack, by up to 2.1 Å: in charge +2, O218. The energies and levels of such a charge include that rearrangement. Bare: In HSE06's charge +2 the stack's own anions have bonded to each other (O195–O218), which takes two holes. A level that makes such a bond may be the stack's own, and the search reaches it beside only some defects. With the passivant: In HSE06 these atoms have left their sites in the clean stack, by up to 2.1 Å: in charge +3, O218. The energies and levels of such a charge include that rearrangement. With the passivant: In charge +1 the atoms ended in different forms in HSE06 and r²SCAN, so part of their difference is one of structure. With the passivant: In HSE06's charge +3 the stack's own anions have bonded to each other (O195–O218), which takes two holes. A level that makes such a bond may be the stack's own, and the search reaches it beside only some defects.", "HSE06": 3.74, "HISS": 3.83, "r²SCAN": 3.45}, {"member": "at a depth of 6.9 Å (In4, which was bonded to six O)", "note": "At mid-gap HSE06 has the charge 0 when bare, and +1 with the passivant. Bare: In HSE06's charge 0 the stack has rebonded well beyond the defect, and an atom over 5 Å away has moved by over 1 Å. Its energy and levels include that rearrangement.", "HSE06": 4.45, "HISS": 4.58, "r²SCAN": 4.1}], "agreement": {"margin": 0.05, "all methods": {"on_each_member's_sign": {"agree": 3, "disagree": 0}, "on_each_pair's_order": {"agree": 3, "disagree": 0}}, "HISS against HSE06": {"on_each_member's_sign": {"agree": 3, "disagree": 0}, "on_each_pair's_order": {"agree": 3, "disagree": 0}, "mean_difference": 0.113, "mean_absolute_difference_as_percent_of_the_mean_size": 2.7, "mean_absolute_difference_in_changes_between_members_as_percent_of_their_mean_size": 5.6}, "r²SCAN against HSE06": {"on_each_member's_sign": {"agree": 3, "disagree": 0}, "on_each_pair's_order": {"agree": 3, "disagree": 0}, "mean_difference": -0.323, "mean_absolute_difference_as_percent_of_the_mean_size": 7.8, "mean_absolute_difference_in_changes_between_members_as_percent_of_their_mean_size": 8.5}}}, {"quantity": "the energy that passivation takes up, in eV, with atoms exchanged with their elements and the Fermi level at mid-gap in amorphous In₃GaZn₂O₈", "methods_and_checks": ["Plane-wave PAW DFT, with waves that fade out about a cutoff of 510 eV and end at 561, the one k-point (¼, ¼, ¼) and 0.01 eV of Gaussian smearing. The meta-GGA r²SCAN and the screened hybrid HSE06 each relaxed all the atoms, at a fixed lattice. The learned potential PET-MAD proposed the forms. Each defect is in its lowest held charge, and a group such as OH is whole unless a note says otherwise. A layer's band edges are calculated apart, in the same functional on a k-mesh, and lined up by the potential at its inner atoms. They are the bulk material's, and lack a thin layer's confinement, though a monolayer's are those of the lone sheet. A crystal's have r²SCAN's shift from spin–orbit coupling, which nothing else has, and a glass's lie in the tails of its bands. Against 10 measured activation energies of H₂'s reaction with dangling bonds and of the H's loss, with zero-point terms, HSE06 was 0.35 eV off on average (16% of their size). That missed our marks, but beat predicting no change between like cases. The others' mean misses were: HISS 0.36 eV (17%), r²SCAN 0.39 eV (18%). At the Si and Ge of a channel, its barriers counted from H₂ in the gas were on average 0.33 eV too low (21%), and its energies to free an H atom 0.48 eV too high (18%). Some of the measured barriers count from H₂ dissolved in the oxide, which could move that first error by 0.1 eV (6%) either way. Those are all in Si, SiGe, SiC or SiO₂, and no other material's, passivant's or step's energy was checked. r²SCAN's anharmonic X–H stretches were on average 2.6% from 12 measured ones, some of them on free surfaces. That failed our check, as it did no better between like cases than predicting no change. Against 10 measured levels of dangling bonds at Si and SiC under SiO₂, HSE06 was 0.58 eV off on average (28% of the gap). That failed our check, as it did no better between like cases than predicting no change. On Si its +1/0 levels were on average 0.31 eV too low (28%), and its 0/−1 levels 0.13 eV too high (12%). On SiC those of a C adatom over a second-layer C, which may not be the measured centre, were 2.01 eV too high (62%). Against 46 measured levels of main-group defects in bulk crystals, placed in the middle of such stacks' channels, HSE06 gave a value for 43, and was 0.13 eV off on average (7% of the gap). That missed our marks, but beat predicting no change between like cases. Against 24 measured levels of transition metals placed likewise, HSE06 was 0.18 eV off on average (13% of the gap). That passed our check. Against 9 measured levels in insulators, which are less surely assigned, HSE06 gave a value for 7, and was 0.54 eV off on average (8% of the insulator's calculated gap), mostly too low. That missed our marks, but beat predicting no change between like cases. Against 36 measured valence offsets at insulators, HSE06 was 0.73 eV off on average (36% of their size), mostly too low. That missed our marks, but beat predicting no change between like cases. HSE06's isotropic hyperfine couplings were a median of 22% from 9 measured ones. That missed our marks, but beat predicting no change between like cases."], "members": [{"member": "at a depth of 1.5 Å (In15, which was bonded to five O)", "note": "At mid-gap HSE06 has the charge 0 when bare, and +1 with the passivant. In HSE06's charge +3 and +1 the passivant isn't bonded to Al261, as it is in the rest. A level between the two sorts moves the passivant, which may have a barrier. Bare: In HSE06 these atoms have left their sites in the clean stack, by up to 1.8 Å: in charge +2, O82 and O218. The energies and levels of such a charge include that rearrangement. Bare: In HSE06's charge +2 the stack's own anions have bonded to each other (O82–O109), which takes two holes. A level that makes such a bond may be the stack's own, and the search reaches it beside only some defects. With the passivant: In HSE06 these atoms have left their sites in the clean stack, by up to 1.6 Å: in charge +3, O82. The energies and levels of such a charge include that rearrangement. With the passivant: In charge 0 the atoms ended in different forms in HSE06 and r²SCAN, so part of their difference is one of structure. With the passivant: In HSE06's charge +3 the stack's own anions have bonded to each other (O82–O109), which takes two holes. A level that makes such a bond may be the stack's own, and the search reaches it beside only some defects.", "HSE06": -2.04, "HISS": -2.17, "r²SCAN": -1.64}, {"member": "at a depth of 3.3 Å (In5, which was bonded to five O)", "note": "At mid-gap HSE06 has the charge 0 when bare, and +1 with the passivant. Bare: In HSE06 these atoms have left their sites in the clean stack, by up to 2.1 Å: in charge +2, O218. The energies and levels of such a charge include that rearrangement. Bare: In HSE06's charge +2 the stack's own anions have bonded to each other (O195–O218), which takes two holes. A level that makes such a bond may be the stack's own, and the search reaches it beside only some defects. With the passivant: In HSE06 these atoms have left their sites in the clean stack, by up to 2.1 Å: in charge +3, O218. The energies and levels of such a charge include that rearrangement. With the passivant: In charge +1 the atoms ended in different forms in HSE06 and r²SCAN, so part of their difference is one of structure. With the passivant: In HSE06's charge +3 the stack's own anions have bonded to each other (O195–O218), which takes two holes. A level that makes such a bond may be the stack's own, and the search reaches it beside only some defects.", "HSE06": -1.48, "HISS": -1.56, "r²SCAN": -1.11}, {"member": "at a depth of 6.9 Å (In4, which was bonded to six O)", "note": "At mid-gap HSE06 has the charge 0 when bare, and +1 with the passivant. Bare: In HSE06's charge 0 the stack has rebonded well beyond the defect, and an atom over 5 Å away has moved by over 1 Å. Its energy and levels include that rearrangement."}]}, {"quantity": "the level +3/+1 with the passivant, in eV over the valence edge of amorphous In₃GaZn₂O₈", "methods_and_checks": ["Plane-wave PAW DFT, with waves that fade out about a cutoff of 510 eV and end at 561, the one k-point (¼, ¼, ¼) and 0.01 eV of Gaussian smearing. The meta-GGA r²SCAN and the screened hybrid HSE06 each relaxed all the atoms, at a fixed lattice. The learned potential PET-MAD proposed the forms. Each defect is in its lowest held charge, and a group such as OH is whole unless a note says otherwise. A layer's band edges are calculated apart, in the same functional on a k-mesh, and lined up by the potential at its inner atoms. They are the bulk material's, and lack a thin layer's confinement, though a monolayer's are those of the lone sheet. A crystal's have r²SCAN's shift from spin–orbit coupling, which nothing else has, and a glass's lie in the tails of its bands. Against 10 measured activation energies of H₂'s reaction with dangling bonds and of the H's loss, with zero-point terms, HSE06 was 0.35 eV off on average (16% of their size). That missed our marks, but beat predicting no change between like cases. The others' mean misses were: HISS 0.36 eV (17%), r²SCAN 0.39 eV (18%). At the Si and Ge of a channel, its barriers counted from H₂ in the gas were on average 0.33 eV too low (21%), and its energies to free an H atom 0.48 eV too high (18%). Some of the measured barriers count from H₂ dissolved in the oxide, which could move that first error by 0.1 eV (6%) either way. Those are all in Si, SiGe, SiC or SiO₂, and no other material's, passivant's or step's energy was checked. r²SCAN's anharmonic X–H stretches were on average 2.6% from 12 measured ones, some of them on free surfaces. That failed our check, as it did no better between like cases than predicting no change. Against 10 measured levels of dangling bonds at Si and SiC under SiO₂, HSE06 was 0.58 eV off on average (28% of the gap). That failed our check, as it did no better between like cases than predicting no change. On Si its +1/0 levels were on average 0.31 eV too low (28%), and its 0/−1 levels 0.13 eV too high (12%). On SiC those of a C adatom over a second-layer C, which may not be the measured centre, were 2.01 eV too high (62%). Against 46 measured levels of main-group defects in bulk crystals, placed in the middle of such stacks' channels, HSE06 gave a value for 43, and was 0.13 eV off on average (7% of the gap). That missed our marks, but beat predicting no change between like cases. Against 24 measured levels of transition metals placed likewise, HSE06 was 0.18 eV off on average (13% of the gap). That passed our check. Against 9 measured levels in insulators, which are less surely assigned, HSE06 gave a value for 7, and was 0.54 eV off on average (8% of the insulator's calculated gap), mostly too low. That missed our marks, but beat predicting no change between like cases. Against 36 measured valence offsets at insulators, HSE06 was 0.73 eV off on average (36% of their size), mostly too low. That missed our marks, but beat predicting no change between like cases. HSE06's isotropic hyperfine couplings were a median of 22% from 9 measured ones. That missed our marks, but beat predicting no change between like cases."], "members": [{"member": "at a depth of 1.5 Å (In15, which was bonded to five O)", "note": "In HSE06's charge +3 and +1 the passivant isn't bonded to Al261, as it is in the rest. A level between the two sorts moves the passivant, which may have a barrier. Bare: In HSE06 these atoms have left their sites in the clean stack, by up to 1.8 Å: in charge +2, O82 and O218. The energies and levels of such a charge include that rearrangement. Bare: In HSE06's charge +2 the stack's own anions have bonded to each other (O82–O109), which takes two holes. A level that makes such a bond may be the stack's own, and the search reaches it beside only some defects. With the passivant: In HSE06 these atoms have left their sites in the clean stack, by up to 1.6 Å: in charge +3, O82. The energies and levels of such a charge include that rearrangement. With the passivant: In charge 0 the atoms ended in different forms in HSE06 and r²SCAN, so part of their difference is one of structure. With the passivant: In HSE06's charge +3 the stack's own anions have bonded to each other (O82–O109), which takes two holes. A level that makes such a bond may be the stack's own, and the search reaches it beside only some defects.", "HSE06": 0.3, "HISS": 0.69, "TASK": -0.8, "r²SCAN": -0.59}, {"member": "at a depth of 3.3 Å (In5, which was bonded to five O)", "note": "Bare: In HSE06 these atoms have left their sites in the clean stack, by up to 2.1 Å: in charge +2, O218. The energies and levels of such a charge include that rearrangement. Bare: In HSE06's charge +2 the stack's own anions have bonded to each other (O195–O218), which takes two holes. A level that makes such a bond may be the stack's own, and the search reaches it beside only some defects. With the passivant: In HSE06 these atoms have left their sites in the clean stack, by up to 2.1 Å: in charge +3, O218. The energies and levels of such a charge include that rearrangement. With the passivant: In charge +1 the atoms ended in different forms in HSE06 and r²SCAN, so part of their difference is one of structure. With the passivant: In HSE06's charge +3 the stack's own anions have bonded to each other (O195–O218), which takes two holes. A level that makes such a bond may be the stack's own, and the search reaches it beside only some defects.", "HSE06": 0.59, "HISS": 1.03, "TASK": -0.53, "r²SCAN": -0.34}], "agreement": {"margin": 0.05, "HISS against HSE06": {"on_each_member's_sign": {"agree": 2, "disagree": 0}, "on_each_pair's_order": {"agree": 1, "disagree": 0}, "mean_difference": 0.415, "mean_absolute_difference_as_percent_of_the_mean_size": 93.3, "mean_absolute_difference_in_changes_between_members_as_percent_of_their_mean_size": 17.2}, "TASK against HSE06": {"on_each_member's_sign": {"agree": 0, "disagree": 2}, "on_each_pair's_order": {"agree": 1, "disagree": 0}, "mean_difference": -1.11, "mean_absolute_difference_as_percent_of_the_mean_size": 249.4, "mean_absolute_difference_in_changes_between_members_as_percent_of_their_mean_size": 6.9}, "r²SCAN against HSE06": {"on_each_member's_sign": {"agree": 0, "disagree": 2}, "on_each_pair's_order": {"agree": 1, "disagree": 0}, "mean_difference": -0.91, "mean_absolute_difference_as_percent_of_the_mean_size": 204.5, "mean_absolute_difference_in_changes_between_members_as_percent_of_their_mean_size": 13.8}}}]}